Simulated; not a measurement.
{"formula": "LuUCu4Si4", "space_group": "P4/mmm", "property": "magnetic ground state among collinear orders", "method": {"name": "r²SCAN", "program": "dft", "known_error": "On compounds of Ce, Yb and the actinides in our tests, it told rightly whether a magnet has a net moment or is an antiferromagnet in 29 of 41, and gave moments to 30 of 43 that have no magnetic order. Its competing phases and elements may have used any of our builds. Put on one zero, their energies agreed within 0.13 meV per atom in nine of ten, but about one magnetic run in fifty ended in another state."}, "notes": ["The moments are spins alone, and a site's is that within a sphere whose radius is about 0.4 of its atom's shortest bond.", "The values with spin–orbit coupling rest on a further run, with no atom moved and the spins started along c. All the others leave it out. A small change in an actinide's spin doesn't show that the coupling matters little.", "A partly filled 5f shell has several states in r²SCAN, and a calculation can end in one that is up to 0.1 eV per atom above the lowest, with another gap and another ranking of the magnetic orders. In our tests, r²SCAN's volumes for metals with moments on uranium ran from 4% too small to 7% too large.", "The moments on uranium are the spins alone, without the orbital moment, which opposes the spin and is usually as large or larger. The real moments on uranium, and their order, may be quite different, and in many such metals they vanish.", "DFT can miss strong correlation in the 5f bands of uranium, so the real states at the Fermi level may be quite different.", "r²SCAN can give a metal moments that are too large, or that the real one lacks, and can choose the wrong order."], "caution": "Some of these results are doubtful; see the notes after them.", "values": {"magnetic_order": "antiferromagnetic", "kind_of_order_is_decided_in_this_method": false, "net_moment_μB_per_formula_unit": 0.0, "site_moments_μB": {"U": [2.27, -2.27]}, "with_spin_orbit": {"sizes_of_spin_moments_μB": {"U": 2.09}}, "without_it_on_the_same_k_points": {"sizes_of_spin_moments_μB": {"U": 2.27}}, "list_of_orders": [{"order": "parallel spins", "energy_meV_per_magnetic_atom": 0}, {"order": "the ground state's order (spins opposed in none of the U–U pairs at 3.93 Å and all at 9.95 Å)", "energy_meV_per_magnetic_atom": 2.9}, {"order": "spins opposed in half of the U–U pairs at 3.93 Å and all at 9.95 Å", "energy_meV_per_magnetic_atom": 8.0}, {"order": "spins opposed in half of the U–U pairs at 3.93 Å and half at 9.95 Å", "energy_meV_per_magnetic_atom": 26}, {"order": "spins opposed in all of the U–U pairs at 3.93 Å and all at 9.95 Å", "energy_meV_per_magnetic_atom": 89}]}, "structure": {"cell": {"a": 3.938, "c": 9.945}, "sites": [["Lu", "1a", 0, 0, 0], ["U", "1d", 0.5, 0.5, 0.5], ["Cu", "4i", 0, 0.5, 0.2447], ["Si", "2g", 0, 0, 0.381], ["Si", "2h", 0.5, 0.5, 0.1169]], "relaxed_in": "r²SCAN", "starting_structure": "a guess, made by putting other elements into another crystal's structure, and relaxing or resizing it with learned potentials"}, "ground_state": {"method": "r²SCAN", "program": "dft", "energy_above_hull_meV_per_atom": 0}, "notes_on_the_results": {"notes": ["By their coarse meshes of k-points, the list's energies can be several meV off.", "The magnetic order is undecided, since the lowest states are too close to rank with confidence. One of them has a net moment of 2.6 μB per formula unit, and the values are for another. Spins are parallel out to 8.80 Å, and opposed in all of the U–U pairs at 9.94 Å and in all at 10.70 Å. The spins form alternating (001) layers, 9.9 Å apart.", "This is the lowest state found from eight collinear starts. The list's distances and energies, per U, are from rougher runs with fewer k-points, on the structure relaxed from parallel spins. With the two compared states relaxed and with the full k-points, this state lies 0.8 meV per U below parallel spins. The list leaves out further states, from +28 up."]}}